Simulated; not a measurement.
{"formula": "Ba3S4I2", "space_group": "C2/c", "property": "point defect", "of": {"defect": "F on I's site"}, "method": {"name": "r²SCAN+rVV10 supercell at one k-point, searched from several starting structures in PBEsol, corrected for its size, and set against HSE06's band edges", "program": "VASP 6.6.1, with our DFT code for the band edges and the permittivity, and pydefect 0.10.1 for the correction"}, "notes": ["Charges from +2 to −2 were calculated, in a supercell of 54 atoms whose images lie 10.1 Å apart. There, at one mean-value k-point, away from Γ, VASP relaxed 18 defect structures with PBEsol, and then, with r²SCAN+rVV10, the best at each charge that the defect held. A relaxation stops, often at its first step in the second functional, once it is predicted to gain under 4 meV more in the first or 8 meV in the second, and that gain is counted. One that runs out of steps may have up to 50 meV left. The size correction (after Kumagai and Oba) uses a static permittivity of 8.4 to 9.7 by axis.", "An electron that might trap itself beside it wasn't sought. Only the nearest neighbours are listed, so longer bonds may be left out. HSE06 often makes so wide a gap too narrow, by a few tenths of an eV or, in the widest, by over 2 eV, so levels may lie further from one edge or both than is given, and one just inside the true gap may be missed. The edges' error also passes into the formation energies of charged states, and of those with a shallow or localised carrier.", "The remaining notes are on the crystal's structure and ground state.", "The gap in r²SCAN+rVV10 is typically 20 to 30% too narrow, by our tests."], "caution": "Some of these results are doubtful; see the notes after them.", "values": {"host_band_gap_eV": 3.25, "stable_charges": [0], "further_charges_may_be_stable": true, "transition_levels": [], "formation_energy_with_fermi_level_at_valence_band_top_eV": {"0": 1.31}, "formation_energy_with_fermi_level_in_mid_gap_eV": 1.31, "growth_for_these_energies": {"chemical_potentials_from_elements_at_0_K_eV": {"F": -4.11, "I": -0.9}, "in_equilibrium_with": ["solid BaS from the Materials Project", "solid BaS₃ from the Materials Project", "solid BaIF from the Materials Project"]}}, "structure": {"cell": {"a": 14.568, "b": 10.126, "c": 8.216, "beta": 101.91}, "sites": [["Ba", "4e", 0, 0.1776, 0.25], ["Ba", "8f", 0.1725, 0.4114, 0.7408], ["S", "8f", 0.0335, 0.4078, 0.9959], ["S", "8f", 0.2014, 0.2901, 0.4001], ["I", "8f", 0.1328, 0.0983, 0.9239]], "relaxed_in": "r²SCAN+rVV10", "starting_structure": "a calculated one from the Open Quantum Materials Database"}, "ground_state": {"method": "r²SCAN+rVV10", "program": "our DFT code", "energy_above_hull_meV_per_atom": 0, "magnetic_order": "none"}, "notes_on_the_results": {"notes": ["Aligned by the mean electrostatic potential, HSE06's valence-band top lies 0.44 eV below r²SCAN+rVV10's, and its conduction-band bottom 0.33 eV above r²SCAN+rVV10's, whose gap is 2.48 eV with the supercell's settings. These values leave out spin–orbit coupling, which hardly changes the ground state's gap. Unless it is said below, a deep level stays put while those edges move, so its depth changes by that edge's shift.", "At a charge of 0, it has 2 Ba at 2.54 Å and 4 S at 3.71 to 4.29 Å, where I had 5 Ba at 3.52 to 3.88 Å and 5 S at 3.55 to 4.30 Å (of which 3 Ba are now 3.95 to 4.95 Å away and 1 S is now 5.12 Å away), and lies 1.3 Å off the site. At a charge of −2, it has 3 Ba at 2.63 to 2.75 Å and 5 S at 3.39 to 4.16 Å, where I had 5 Ba at 3.52 to 3.88 Å and 5 S at 3.55 to 4.30 Å (of which 2 Ba are now 4.51 to 5.29 Å away), and lies 1.4 Å off the site, and 2 S atoms have moved 0.9 to 1.2 Å towards the defect's site. At a charge of +1 the defect has the localised hole. It is shared by two S that were already bonded, and hold 40% of its orbital each. Their bond shortens from 2.09 to 1.99 Å. The first S's 4 bonds to Ba, of 3.10 to 3.29 Å, lengthen by between 0.01 and 0.11 Å. Farther out, one F at 4.29 Å moves most, by 1.23 Å.", "By these energies the crystal can't form from I₂ at 1000 K and 1 bar (−1.06 eV for I), so the growth that needs the least of that gas is taken, whether or not it is the best.", "The following capture's numbers are only for information, and aren't settled, since the energy of one of its two charges isn't. At a charge of −2 the defect can capture a hole from the valence-band top, which frees 1.70 eV. The atoms then rearrange, by 22.6 amu^½ Å in mass-weighted distance, and give 0.88 eV to phonons, so the emission peaks at 0.82 eV. Of that relaxation, 0.13 eV is the correction for the cell's size, mostly for the ions' polarisation beyond it. The motion and its forces are only those within the cell. An atom moves by 1.5 Å or more, so that distance is too long if a like site lies nearer. By the forces that set off that motion, the phonons' mean energy is 11 meV, and so the Huang–Rhys factor is 84. That makes the band 0.23 eV wide at half its height in the cold, and 0.51 eV at 300 K. The two states' parabolas cross 0.19 eV up, which is the classical barrier to capture without light. Any error in HSE06's gap passes into these energies. This capture is at the level (−1/−2), 1.70 eV above the valence-band top and 1.55 eV below the conduction-band bottom. That isn't among the levels above, since the state at a charge of −1 misses being stable by 0.27 eV where it comes nearest. In that state, with one unpaired electron and 87% of the atoms' spin on two S, it has 2 Ba at 2.55 to 2.60 Å and 3 S at 3.31 to 3.87 Å, where I had 5 Ba at 3.52 to 3.88 Å and 5 S at 3.55 to 4.30 Å (of which 3 Ba are now 4.05 to 4.72 Å away and 2 S are now 4.36 to 4.83 Å away), and lies 1.1 Å off the site.", "At a charge of −2, but for the move of the conduction-band bottom to HSE06's, electrons are bound hardly more deeply than in the perfect crystal, if at all, and may lie on the host. So that charge isn't counted. A hole traps itself beside it by 0.50 eV, and in the perfect crystal by 0.36 eV, so the defect hardly binds it, and the energy and levels at a charge of +1 aren't counted. Whether a charge more negative than 0 is stable isn't known, since that turns on an energy that this method can't give.", "These numbers aren't settled, and are only for information. With the Fermi level at the valence-band top, the formation energy came out at 0.81 eV at a charge of +1, 3.56 eV at −1 and 5.25 eV at −2. A localised carrier's energy is from an orbital of the distorted cell without it, and moves with its band edge from r²SCAN to HSE06. Counted from the valence-band top, the runs put the level (+1/0) at 0.50 eV and the level (0/−2) at 1.97 eV."], "on_the_method": {"known_error": "This sort of defect wasn't checked systematically, but donors' levels deeper than 0.1 eV were 0.4 eV from measured ones on average, and anion vacancies' 0.6 eV; formation energies were 0.5 eV off for Schottky and Frenkel pairs, nearly all in halides, and a like calculation of neutral oxygen vacancies was 0.8 eV off."}}, "run_times": {"this_property": ["Our DFT code, r²SCAN single point (18 atoms, 18 k-points): 14 s on 4 vCPUs (AMD EPYC).", "Our DFT code, r²SCAN single point (18 atoms, 72 k-points): 11 s on 16 vCPUs (AMD EPYC).", "Our DFT code, r²SCAN single point with band energies, 3 runs (18 atoms, 18 k-points): from 10 s (bands at 17 k-points) to 17 s (bands at 68 k-points) on 16 vCPUs (AMD EPYC), summing to 41 s.", "Our DFT code, HSE06 single point with band energies (18 atoms, 18 k-points, bands at 2 k-points): 2.5 min on 32 vCPUs (AMD EPYC).", "Our DFT code, r²SCAN single point with band energies (18 atoms, 36 k-points, bands at 4 k-points): 23 s on 4 vCPUs (AMD EPYC).", "Our DFT code, r²SCAN DFPT Γ-point phonons, permittivity and Born charges with their ground state (18 atoms, 30 k-points, further k-points of its own for the field's response): 71 s on 16 vCPUs (AMD EPYC).", "pydefect, finite-size charge corrections, 41 runs: 2 to 7 s each on 4 vCPUs (AMD EPYC), summing to 2.9 min.", "Its runs, timed or not, include those on the perfect crystal, and any on an element, but not those behind its hull of competing phases."]}}